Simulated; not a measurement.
{"formula": "Cs2BaPb4", "space_group": "Cmcm", "property": "Bader charges", "method": {"name": "r²SCAN, with Bader's analysis of the density", "program": "our DFT code", "known_error": "In our tests on over 100 crystals, our DFT code's and VASP's mean charges of an element differed by 0.01 e in the median, and by about 0.3 e at most, in perchlorates, where our DFT code's match a calculation with all the electrons."}, "notes": ["Sites are numbered by element in the order of the structure's list, and are given only where an element's atoms differ by 0.05 e or more.", "A Bader charge is not an oxidation state: in a salt it's usually smaller, and in an alloy it also counts how the atoms share the space.", "Our own script averages the atoms' charges, and gives any maximum of the density on a bond between two like atoms of a non-metal or metalloid to those atoms.", "Electrons between the atoms, as in an electride, count as an atom's unless the density has a maximum there.", "The values leave out spin–orbit coupling."], "structure": {"cell": {"a": 20.684, "b": 9.363, "c": 6.755}, "sites": [["Cs", "8g", 0.1845, 0.1203, 0.25], ["Ba", "4c", 0, 0.3537, 0.25], ["Pb", "8e", 0.3495, 0, 0], ["Pb", "8g", 0.0763, 0.7327, 0.25]], "relaxed_in": "r²SCAN", "starting_structure": "a calculated one from the Alexandria database"}, "values": {"mean_charges_e": {"Cs": 0.68, "Ba": 1.23, "Pb": -0.64}, "charges_of_unlike_sites_e": {"Pb1": -0.61, "Pb2": -0.68}, "mean_basin_volumes_Å3": {"Cs": 45.0, "Ba": 33.8, "Pb": 49.3}}, "ground_state": {"method": "r²SCAN", "program": "our DFT code", "energy_above_hull_meV_per_atom": 52, "magnetic_order": "none"}, "notes_on_the_results": {"notes": ["The remaining notes are on the crystal's structure and ground state.", "Spin–orbit coupling takes the ground state's density of states at the Fermi level from 0.26 to 0.20 per eV per atom."]}, "run_times": {"this_property": ["Our DFT code, r²SCAN single point with Bader charges (14 atoms, 144 k-points): 32 s on 16 vCPUs (Intel Xeon)."]}}